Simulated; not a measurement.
{"formula": "KMo3S3", "space_group": "P6_3/m", "property": "Bader charges", "method": {"name": "r²SCAN+rVV10, with Bader's analysis of the density", "program": "our DFT code", "known_error": "In our tests on over 100 crystals, our DFT code's and VASP's mean charges of an element differed by 0.01 e in the median, and by about 0.3 e at most, in perchlorates, where our DFT code's match a calculation with all the electrons."}, "notes": ["A Bader charge is not an oxidation state: in a salt it's usually smaller, and in an alloy it also counts how the atoms share the space.", "Our own script averages the atoms' charges, and gives any maximum of the density on a bond between two like atoms of a non-metal or metalloid to those atoms.", "Electrons between the atoms, as in an electride, count as an atom's unless the density has a maximum there."], "caution": "The crystal's structure or ground state is in some doubt; see the notes after the results.", "structure": {"cell": {"a": 8.71, "c": 4.409}, "sites": [["K", "2c", "1/3", "2/3", 0.25], ["Mo", "6h", 0.1559, -0.0327, 0.25], ["S", "6h", -0.0643, 0.6418, 0.25]], "relaxed_in": "r²SCAN+rVV10", "starting_structure": "a calculated one from the Materials Project"}, "values": {"mean_charges_e": {"K": 0.83, "Mo": 0.76, "S": -1.04}, "mean_basin_volumes_Å3": {"K": 20.3, "Mo": 14.0, "S": 27.5}}, "ground_state": {"method": "r²SCAN+rVV10", "program": "our DFT code", "energy_above_hull_meV_per_atom": 0, "magnetic_order": "none"}, "notes_on_the_results": {"notes": ["The remaining notes are on the crystal's structure and ground state.", "The crystal's relaxation moved far from the starting structure.", "The ground state's bands, in r²SCAN+rVV10, touch or overlap only slightly, and that functional can close a real gap."]}, "run_times": {"this_property": ["Our DFT code, r²SCAN+rVV10 single point with Bader charges (14 atoms, 225 k-points): 10 s on 16 vCPUs (AMD EPYC)."]}}